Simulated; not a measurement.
{"formula": "Rh2VGe", "space_group": "Pmmn", "property": "electric field gradients and quadrupole couplings", "method": {"name": "r²SCAN", "program": "dft", "known_error": "In our tests on 74 crystals, none a known magnet or with a U, 83 quadrupole couplings lay typically 10% from the measured ones, but small ones can be far off, and in four salts with nearly degenerate d orbitals Fe's Mössbauer splittings were mostly 1.6 to 3 times too large."}, "notes": ["The gradients are for atoms at rest. Vzz is the tensor's principal value of largest size. A coupling is the size of eQVzz/h, for the isotope's tabulated quadrupole moment Q (Stone, IAEA, INDC(NDS)-0833, 2021).", "The gradients are those of the magnetic state, whose order, uneven filling of the orbitals or slight distortion can give a site a gradient or an asymmetry that the structure's symmetry forbids. Where it makes a site's atoms differ, the largest is given. An NQR line leaves out the hyperfine field of that order, which would split it.", "The remaining notes are on the crystal's structure and ground state.", "r²SCAN can give a metal moments that are too large, or that the real one lacks, and can choose the wrong order."], "caution": "Some of these results are doubtful; see the notes after them.", "structure": {"origin_choice": 2, "cell": {"a": 4.424, "b": 5.458, "c": 4.537}, "sites": [["Rh", "4e", 0.25, 0.4997, 0.1905], ["V", "2a", 0.25, 0.25, 0.6766], ["Ge", "2b", 0.25, 0.75, 0.6917]], "relaxed_in": "r²SCAN", "starting_structure": "a calculated one from the Alexandria database"}, "values": {"sites": {"Rh": {"Vzz_1e21_V_per_m2": -2.6, "asymmetry": 0.56}, "V": {"Vzz_1e21_V_per_m2": -2.46, "asymmetry": 0.57, "Vzz_axis": "along b (towards a neighbouring Ge)", "isotope": "51V", "quadrupole_coupling_size_MHz": 3.1, "highest_NQR_line_MHz": 0.641}, "Ge": {"Vzz_1e21_V_per_m2": 0.3, "asymmetry": 0.34, "isotope": "73Ge", "quadrupole_coupling_size_MHz": 1.45, "highest_NQR_line_MHz": 0.239}}}, "ground_state": {"method": "r²SCAN", "program": "dft", "energy_above_hull_meV_per_atom": 57, "magnetic_order": "antiferromagnetic"}, "notes_on_the_results": {"notes": ["By Löwdin's projections, V's d orbitals hold 3.82 electrons, and dxy + dx²−y² − (dxz + dyz)/2 − dz² is −0.22, with z along the axis of Vzz. These counts move charge from anions to cations, so they compare only between sites with like neighbours, and to about 0.03 electron. A positive imbalance makes Vzz more positive, but uneven p orbitals, which aren't counted, often outweigh it.", "At Rh and Ge, a coarser mesh of k-points may change the gradient by up to a quarter, or by 0.04 × 10²¹ V/m² where it is small.", "The remaining notes are on the crystal's structure and ground state.", "The crystal lies 57 meV per atom above another structure of this formula, one built by analogy in space group I4/mmm."]}, "run_times": {"this_property": ["r²SCAN single point with electric field gradients, 2 runs (16 atoms, spin-polarised): 55 s (448 k-points) and 1.8 min (800 k-points) on 16 vCPUs (Intel Xeon).", "r²SCAN single point (16 atoms, 432 k-points, spin-polarised): 73 s on 16 vCPUs (Intel Xeon).", "Together these used 63 vCPU-minutes."]}}